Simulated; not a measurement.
{"material": "amorphous As₃₁Ge₇Se₆₂", "family": "infrared chalcogenide glasses", "design": {"base": "Se", "second": "Ge", "second_percent": 7, "third": "As", "third_percent": 31, "fourth": null, "fourth_percent": 0}, "nominal_atomic_percent": {"As": 31.0, "Ge": 7.0, "Se": 62.0}, "method": "One cell of this glass, which learned potentials quenched from the melt and DFT then relaxed. One cell's values scatter about the glass's. The melts were cooled under a load, which was chosen to bring six trial glasses near their measured densities. So fast a quench leaves more disorder than a real glass has, and the composition may really crystallise or unmix. VASP then calculated the cells in r²SCAN+rVV10 at one k-point, without spin. A cell counts as relaxed if no force is over 0.15 eV/Å. A learned potential proposes how the ions follow a strain or a field, and directions in which it slides are pinned. That can leave one cell's modulus a fifth too high. The moduli are Voigt's averages, an upper bound. Neighbours are counted within 0.4 Å of the sum of their covalent radii but not across four-membered rings, and their means are over the atoms. The mean bond length averages each kind of bond's median. The formation energy is from the elements' crystals and molecules, whose runs had their own cutoff and k-meshes, with no correction. The electrons' responses are plain r²SCAN's. The spectrum is of independent electrons on a finer mesh, with the empty bands raised by HSE06's shift. Tauc's line is fitted where α is 100,000 to 400,000 per cm. The index is at 1550 nm, from that spectrum alone. The index leaves out the defects' absorption, below the Tauc gap or under 0.25 eV in r²SCAN. A nearly gapless cell's index can be a fifth from the others'.", "check_against_measurements": {"summary": "Against measurements on chalcogenide films and glasses, this method's mean error, and its root-mean-square error in a change, were: density 3% low and 4% (32 cases, and 1 with no value); Young's modulus 14% low and 20% (32 cases); index 7% high and 11% (18 cases); dielectric constant κ 4% high and 24% (8 cases, and 2 with no value); Tauc gap 22% low and 29% (27 cases). Over amorphous materials of all sorts, they were 1% high and 2% for 50 bond lengths, and 1% high and 13% for 53 coordination numbers. Between like materials the Tauc gap did no better than predicting no change. There were too few cases to judge dielectric constant κ. No formation energy or thermal conductivity was compared.", "properties": {"density": {"bar": "met", "least_change_taken_as_resolved": "10%"}, "Young's modulus": {"bar": "missed, with an error in a change of 20%, against a bar of 13% and 44% for predicting no change", "least_change_taken_as_resolved": "22%"}, "refractive index": {"bar": "missed, with an error in a change of 11%, against a bar of 3.5% and 22% for predicting no change", "least_change_taken_as_resolved": "13%"}, "mean bond length": {"bar": "missed, with an error in a change of 2.7% among films, against a bar of 2% and 22% for predicting no change", "least_change_taken_as_resolved": "4%"}, "mean coordination number": {"bar": "missed, with an error in a change of 13% (15% among films), against a bar of 10% and 69% for predicting no change", "least_change_taken_as_resolved": "17%"}}, "failed": {"Tauc gap, between like materials": "an error in a change of 29%, against a bar of 9% and 24% for predicting no change"}}, "atoms_in_the_cell": {"As": 32, "Ge": 7, "Se": 64}, "density_g_per_cm3": 4.42, "youngs_modulus_gpa": 14.277, "mean_coordination": 2.447, "mean_bond_length_angstrom": 2.414, "formation_energy_ev_per_atom": -0.077, "static_dielectric_constant": 9.7, "refractive_index": 2.748, "tauc_gap_ev": 1.671, "bulk_modulus_gpa": 13.425, "shear_modulus_gpa": 5.397, "electronic_dielectric_constant": 7.305, "hse06_gap_between_levels_at_gamma_ev": 1.764, "failures": [], "structure_from_the_learned_potential": {"cubic_cell_side_angstrom": 14.37, "positions_angstrom": {"As": [[2.916, 0.849, 9.823], [0.426, 1.188, 5.416], [2.781, 5.822, 9.526], [8.617, 9.648, 13.597], [11.186, 7.441, 9.337], [4.472, 5.857, 4.385], [7.024, 8.482, 5.629], [8.151, 3.85, 14.039], [11.55, 0.193, 4.503], [5.015, 11.363, 1.503], [6.373, 8.017, 2.088], [2.493, 3.88, 6.142], [2.236, 12.652, 7.02], [10.043, 3.522, 8.685], [8.902, 11.999, 5.366], [1.588, 12.284, 3.08], [13.057, 9.859, 2.178], [4.805, 7.954, 10.721], [9.764, 1.587, 3.36], [0.48, 11.184, 13.652], [1.89, 7.804, 13.401], [1.058, 9.043, 6.364], [6.511, 10.128, 7.497], [9.015, 6.36, 11.899], [14.008, 4.771, 12.692], [11.648, 3.187, 1.07], [13.338, 7.07, 4.016], [4.591, 1.192, 6.739], [8.569, 5.568, 6.378], [0.401, 4.418, 2.719], [3.827, 0.681, 1.743], [2.195, 2.053, 13.346]], "Ge": [[7.06, 12.711, 12.935], [5.668, 3.524, 2.181], [6.579, 0.226, 3.816], [8.902, 10.921, 10.366], [9.358, 0.521, 10.782], [13.317, 1.657, 11.098], [0.601, 12.872, 10.442]], "Se": [[4.883, 12.827, 13.906], [6.872, 1.31, 5.883], [4.37, 13.707, 3.691], [1.16, 8.166, 4.112], [10.46, 7.034, 6.03], [2.815, 10.678, 5.785], [10.737, 10.57, 2.348], [8.278, 13.032, 3.251], [5.58, 9.371, 0.249], [9.681, 3.449, 6.288], [1.698, 4.322, 13.949], [13.2, 8.795, 9.619], [6.537, 9.837, 3.706], [13.48, 6.218, 1.726], [9.773, 8.753, 1.188], [12.011, 6.078, 7.494], [5.094, 0.246, 8.928], [3.404, 2.663, 11.333], [5.84, 4.494, 0.039], [1.543, 14.316, 1.73], [6.677, 11.269, 11.084], [6.63, 4.875, 3.88], [8.701, 9.613, 8.375], [11.275, 5.874, 11.166], [5.236, 5.888, 9.554], [10.31, 9.651, 11.832], [2.078, 9.913, 12.293], [8.827, 11.947, 14.277], [6.855, 12.328, 6.602], [7.911, 4.196, 11.668], [1.19, 2.285, 7.422], [10.588, 1.018, 1.159], [4.969, 7.369, 6.167], [11.053, 1.761, 11.953], [13.65, 2.382, 2.15], [2.71, 10.649, 1.656], [14.3, 1.133, 13.173], [12.407, 10.444, 8.161], [10.182, 13.787, 6.347], [0.086, 13.244, 6.082], [2.753, 8.229, 9.489], [13.379, 11.931, 11.875], [14.175, 3.782, 10.467], [1.951, 5.91, 7.255], [13.308, 9.409, 14.178], [6.9, 1.526, 1.835], [0.28, 6.892, 11.78], [7.513, 0.59, 12.319], [13.21, 9.936, 5.976], [4.587, 3.535, 7.31], [12.542, 1.817, 5.95], [3.47, 2.871, 2.789], [9.439, 5.91, 14.25], [10.439, 3.896, 3.031], [13.683, 0.158, 9.281], [3.935, 6.777, 12.655], [13.64, 12.166, 2.305], [1.487, 11.309, 8.858], [13.778, 4.873, 4.904], [2.623, 13.534, 11.531], [8.493, 1.697, 8.924], [4.126, 7.218, 2.452], [8.504, 5.419, 8.789], [10.254, 12.852, 9.961]]}}, "structure_relaxed_by_dft": {"cubic_cell_side_angstrom": 14.407, "positions_angstrom": {"As": [[2.989, 0.705, 9.747], [0.481, 1.233, 5.549], [3.05, 5.886, 9.369], [8.666, 9.72, 13.741], [11.206, 7.422, 9.33], [4.544, 5.829, 4.36], [7.102, 8.519, 5.56], [8.157, 3.92, 14.035], [11.632, 0.212, 4.454], [5.005, 11.43, 1.486], [6.353, 8.113, 2.123], [2.533, 3.852, 6.159], [2.281, 12.649, 7.092], [10.183, 3.51, 8.681], [8.992, 11.968, 5.38], [1.633, 12.456, 3.094], [13.114, 10.016, 2.312], [4.469, 8.354, 10.778], [9.737, 1.586, 3.479], [0.474, 11.255, 13.731], [1.87, 7.745, 13.541], [0.966, 9.107, 6.316], [6.538, 10.102, 7.487], [8.949, 6.396, 11.803], [14.031, 4.679, 12.844], [11.512, 3.162, 1.093], [13.373, 7.056, 3.96], [4.724, 1.219, 6.823], [8.622, 5.534, 6.356], [0.348, 4.302, 2.737], [3.899, 0.681, 1.849], [2.255, 1.991, 13.26]], "Ge": [[7.098, 12.746, 12.977], [5.723, 3.494, 2.177], [6.635, 0.201, 3.862], [8.885, 10.831, 10.438], [9.444, 0.411, 10.823], [13.328, 1.632, 11.155], [0.577, 12.913, 10.478]], "Se": [[4.914, 12.914, 13.92], [6.987, 1.305, 5.926], [4.422, 13.692, 3.805], [1.159, 8.196, 4.086], [10.506, 7.057, 6.061], [2.788, 10.724, 5.762], [10.783, 10.75, 2.39], [8.368, 13.062, 3.291], [5.56, 9.431, 0.252], [9.837, 3.472, 6.269], [1.793, 4.26, 13.944], [13.18, 8.821, 9.618], [6.418, 9.953, 3.747], [13.571, 6.147, 1.693], [9.848, 8.885, 1.321], [12.06, 6.066, 7.493], [5.286, 0.34, 9.021], [3.165, 2.681, 11.138], [5.815, 4.402, 14.402], [1.586, 0.034, 1.713], [6.684, 11.2, 11.214], [6.718, 4.883, 3.829], [8.679, 9.515, 8.446], [11.239, 5.873, 11.182], [5.446, 6.542, 9.521], [10.316, 9.611, 11.935], [1.999, 9.852, 12.404], [8.899, 12.054, 14.318], [6.926, 12.309, 6.631], [7.871, 4.205, 11.651], [1.129, 2.443, 7.525], [10.466, 0.981, 1.232], [5.087, 7.351, 6.131], [11.109, 1.538, 12.117], [13.532, 2.332, 2.134], [2.692, 10.765, 1.652], [14.369, 1.115, 13.193], [12.381, 10.464, 8.163], [10.388, 13.686, 6.343], [0.145, 13.323, 6.165], [2.455, 8.216, 9.431], [13.412, 11.92, 11.901], [14.1, 3.807, 10.568], [2.155, 5.997, 7.13], [13.412, 9.464, 14.371], [6.915, 1.462, 1.836], [0.09, 6.91, 12.074], [7.519, 0.553, 12.252], [13.142, 9.974, 5.951], [4.631, 3.576, 7.36], [12.594, 1.819, 5.945], [3.528, 2.886, 2.838], [9.327, 6.056, 14.2], [10.361, 3.926, 3.055], [13.732, 0.175, 9.301], [3.822, 6.77, 12.485], [13.715, 12.316, 2.324], [1.43, 11.312, 8.899], [13.791, 4.897, 4.927], [2.644, 13.528, 11.544], [8.789, 1.561, 8.867], [4.144, 7.204, 2.433], [8.503, 5.281, 8.765], [10.115, 12.766, 9.793]]}}, "run_times": ["melt and quench on a learned NEP in LAMMPS, and an anneal on PET-MAD-S 1.6, 6 runs (97 to 103 atoms): 962 to 1,204 s each on 4 vCPUs (AMD EPYC).", "r²SCAN+rVV10 relaxation in VASP, 6 runs (97 to 103 atoms): 338 to 2,059 s each on 16 vCPUs (AMD EPYC, Intel Xeon).", "r²SCAN response to a field in VASP, 3 runs (97 to 103 atoms): 1,924 to 2,221 s each on 16 vCPUs (AMD EPYC).", "r²SCAN+rVV10 force constants in VASP, 3 runs (97 to 103 atoms): 623 to 810 s each on 16 vCPUs (AMD EPYC).", "r²SCAN+rVV10 elastic constants in VASP, 6 runs (97 to 103 atoms): 847 to 1,156 s each on 16 vCPUs (AMD EPYC, Intel Xeon).", "HSE06 levels in VASP, 4 runs (97 to 103 atoms): 161 to 304 s each on 16 vCPUs (AMD EPYC, Intel Xeon).", "r²SCAN optical spectrum in VASP, 4 runs (97 to 103 atoms): 365 to 604 s each on 16 vCPUs (AMD EPYC, Intel Xeon).", "r²SCAN response to a field in VASP, with no result: 161 s on 16 vCPUs (AMD EPYC)."]}